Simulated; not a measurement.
{"formula": "Sc8PSe4S3", "space_group": "R-3m", "property": "orbital make-up of the electronic states", "method": {"name": "r²SCAN, with Löwdin's projections of the states", "program": "our DFT code", "known_error": "In our tests on 61 crystals, our DFT code and VASP agreed within 0.05 eV on a centre and 1 point on a share nine times in ten, but another choice of orbitals often changes a share by 10 to 60% of itself, and typically moves a centre by 0.1 eV, or by 0.3 for an early metal's d and 0.7 for a metal's p."}, "notes": ["Our DFT code projects the states on free atoms' orbitals, made orthogonal by Löwdin's method, and our own script averages over energy, so counts and shares are approximate.", "A shell's centre is the mean energy of the middle 80% of its filled states, over all its element's atoms, and its marks are the means around their 10% and 90% points. Its count includes its share of the bonds, so a formally empty shell has one too.", "Energies are from the Fermi level, and states are counted down to −17 eV. A shell may have gaps between its marks, so its centre is a mean and needn't be a level. Weight in a distant band can pull a mark far out, and the centre too.", "Densities of states are of both spins, and are converged to about 5%, except beside narrow peaks and in dips. Those at the Fermi level are averaged over about 0.1 eV, so beside a steep edge they take in its tail.", "The rest of the states lies in shells that aren't named, such as most elements' outer s, or in no orbital, as between the atoms. Most metals' empty p shells aren't projected on, so their neighbours' counts and shares take in part of that weight.", "The d shell of Sc is wide enough to take in part of the neighbours' states, so its weight in the filled states and at the Fermi level can be too high.", "These states are calculated without spin–orbit coupling, which would split Se 4p."], "structure": {"cell": {"a": 7.534, "c": 18.726}, "sites": [["Sc", "6c", 0, 0, 0.2594], ["Sc", "18h", 0.1644, 0.8356, 0.074], ["P", "3a", 0, 0, 0], ["Se", "3b", 0, 0, 0.5], ["Se", "9d", 0.5, 0, 0.5], ["S", "9e", 0.5, 0, 0]], "relaxed_in": "r²SCAN", "starting_structure": "a calculated one from the Alexandria database"}, "values": {"filled_shells": {"Sc 3d": {"electrons_per_atom": 2.0, "centre_eV": -3.36, "lower_mark_eV": null, "upper_mark_eV": -0.3}, "P 3p": {"electrons_per_atom": 4.0, "centre_eV": -3.86, "lower_mark_eV": -5.7, "upper_mark_eV": -3.1}, "Se 4p": {"electrons_per_atom": 4.8, "centre_eV": -4.79, "lower_mark_eV": -6.4, "upper_mark_eV": -3.5}, "S 3p": {"electrons_per_atom": 4.7, "centre_eV": -5.76, "lower_mark_eV": -6.8, "upper_mark_eV": -4.5}}, "states_at_the_fermi_level_per_eV_per_atom": 0.48, "mean_states_per_eV_per_atom_in_ranges_from_the_fermi_level": {"−1.5 to 0 eV": 0.28, "−0.3 to 0 eV": 0.42, "0 to 0.3 eV": 0.51, "0 to 1.5 eV": 0.88}, "shares_at_the_fermi_level_percent": {"Sc 3d": 87, "Se 4p": 4, "S 3p": 2, "P 3p": 1, "the rest": 7}, "states_at_the_fermi_level_per_eV_per_atom_of_its_element": {"Sc 3d": 0.83, "P 3p": 0.045, "Se 4p": 0.075, "S 3p": 0.04}}, "ground_state": {"method": "r²SCAN", "program": "our DFT code", "energy_above_hull_meV_per_atom": 27, "magnetic_order": "none"}, "notes_on_the_results": {"notes": ["Part of Sc 3d lies far down, among the s bands, which pull its lower mark down to −9.2 eV, so that isn't given as a value.", "Within 1.5 eV of the Fermi level the density of states, per eV and atom and averaged over about 0.1 eV, is highest (1.77) at the upper end of that range. Within 1.5 eV of the Fermi level it is lowest (0.083) at the lower end of that range."]}, "run_times": {"this_property": ["Our DFT code, r²SCAN single point with density of states (16 atoms, 6×6×6 k-mesh, 11×11×11 k-mesh for the density of states): 34 s on 16 vCPUs (AMD EPYC)."]}}